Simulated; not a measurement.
{"formula": "Ni5InAl4", "space_group": "P4/mmm", "property": "Bader charges", "method": {"name": "r²SCAN, with Bader's analysis of the density", "program": "our DFT code", "known_error": "In our tests on over 100 crystals, our DFT code's and VASP's mean charges of an element differed by 0.01 e in the median, and by about 0.3 e at most, in perchlorates, where our DFT code's match a calculation with all the electrons."}, "notes": ["Sites are numbered by element in the order of the structure's list, and are given only where an element's atoms differ by 0.05 e or more.", "A Bader charge is not an oxidation state: in a salt it's usually smaller, and in an alloy it also counts how the atoms share the space.", "Our own script averages the atoms' charges, and gives any maximum of the density on a bond between two like atoms of a non-metal or metalloid to those atoms.", "Electrons between the atoms, as in an electride, count as an atom's unless the density has a maximum there."], "structure": {"cell": {"a": 2.898, "c": 14.777}, "sites": [["Ni", "1a", 0, 0, 0], ["Ni", "2g", 0, 0, 0.1908], ["Ni", "2g", 0, 0, 0.3781], ["In", "1d", 0.5, 0.5, 0.5], ["Al", "2h", 0.5, 0.5, 0.0954], ["Al", "2h", 0.5, 0.5, 0.2869]], "relaxed_in": "r²SCAN", "starting_structure": "a calculated one from the Alexandria database"}, "values": {"mean_charges_e": {"Ni": -1.56, "In": 0.32, "Al": 1.87}, "charges_of_unlike_sites_e": {"Ni1": -1.84, "Ni2": -1.79, "Ni3": -1.18}, "mean_basin_volumes_Å3": {"Ni": 16.9, "In": 16.2, "Al": 5.9}}, "ground_state": {"method": "r²SCAN", "program": "our DFT code", "energy_above_hull_meV_per_atom": 28, "magnetic_order": "none"}, "run_times": {"this_property": ["Our DFT code, r²SCAN single point with Bader charges (10 atoms, 864 k-points): 40 s on 4 vCPUs (AMD EPYC)."]}}